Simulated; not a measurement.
{"formula": "Sr4CaO5", "space_group": "I4/m", "property": "Bader charges", "method": {"name": "r²SCAN, with Bader's analysis of the density", "program": "our DFT code", "known_error": "In our tests on over 100 crystals, our DFT code's and VASP's mean charges of an element differed by 0.01 e in the median, and by about 0.3 e at most, in perchlorates, where our DFT code's match a calculation with all the electrons."}, "notes": ["A Bader charge is not an oxidation state: in a salt it's usually smaller, and in an alloy it also counts how the atoms share the space.", "Our own script averages the atoms' charges, and gives any maximum of the density on a bond between two like atoms of a non-metal or metalloid to those atoms.", "The remaining notes are on the crystal's structure and ground state.", "The gap in r²SCAN is typically 20 to 30% too narrow, by our tests."], "values": {"mean_charges_e": {"Sr": 1.53, "Ca": 1.54, "O": -1.53}, "mean_basin_volumes_Å3": {"Sr": 16.8, "Ca": 12.5, "O": 17.1}}, "structure": {"cell": {"a": 8.044, "c": 5.101}, "sites": [["Sr", "8h", 0.2021, 0.3995, 0], ["Ca", "2a", 0, 0, 0], ["O", "2b", 0, 0, 0.5], ["O", "8h", 0.0952, 0.7102, 0]], "relaxed_in": "r²SCAN", "starting_structure": "a calculated one from the Alexandria database"}, "ground_state": {"method": "r²SCAN", "program": "our DFT code", "energy_above_hull_meV_per_atom": 20, "magnetic_order": "none"}, "run_times": {"this_property": ["Our DFT code, r²SCAN single point with Bader charges (10 atoms, 256 k-points): 9 s on 4 vCPUs (AMD EPYC)."]}}